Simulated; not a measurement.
{"formula": "Ba3SrSb2O9", "space_group": "P-1", "property": "point defect", "of": {"defect": "O vacancy", "site": ["O", "2i", 0.0542, 0.5641, 0.2346]}, "method": {"name": "r²SCAN supercell at one k-point, searched from several starting structures in PBEsol, corrected for its size, and set against HSE06's band edges", "program": "VASP 6.6.1, with our DFT code for the band edges and the permittivity, and pydefect 0.10.1 for the correction", "known_error": "Seven anion vacancies' levels were 0.6 eV from measured ones on average; formation energies were 0.5 eV off for Schottky and Frenkel pairs, nearly all in halides, and a like calculation of neutral oxygen vacancies was 0.8 eV off."}, "notes": ["The remaining notes are on the crystal's structure and ground state.", "The gap in r²SCAN is typically 20 to 30% too narrow, by our tests."], "caution": "Some of these results are doubtful; see the notes after them.", "structure": {"cell": {"a": 6.114, "b": 6.118, "c": 15.173, "alpha": 90.17, "beta": 91.99, "gamma": 119.79}, "sites": [["Ba", "2i", 0.0115, 1.005, 0.2498], ["Ba", "2i", 0.3087, 0.6465, 0.9067], ["Ba", "2i", 0.3567, 0.6781, 0.5976], ["Sr", "1a", 0, 0, 0], ["Sr", "1b", 0, 0, 0.5], ["Sb", "2i", 0.3087, 0.6493, 0.344], ["Sb", "2i", 0.3591, 0.6874, 0.1562], ["O", "2i", 0.0542, 0.5641, 0.2346], ["O", "2i", 0.0815, 0.327, 0.3939], ["O", "2i", 0.1761, 0.8421, 0.3981], ["O", "2i", 0.1774, 0.3999, 0.0767], ["O", "2i", 0.2756, 0.908, 0.0906], ["O", "2i", 0.3131, 0.1996, 0.891], ["O", "2i", 0.4151, 0.2602, 0.5713], ["O", "2i", 0.4378, 0.486, 0.2544], ["O", "2i", 0.5151, 0.9468, 0.2612]], "relaxed_in": "r²SCAN", "starting_structure": "a measured one from the Crystallography Open Database"}, "values": {"host_band_gap_eV": 5.12, "stable_charges": [2, 0], "further_charges_may_be_stable": true, "transition_levels": [{"charges": "+2/0", "above_valence_band_eV": 2.84, "below_conduction_band_eV": 2.28}], "formation_energy_with_fermi_level_at_valence_band_top_eV": {"+2": -4.64, "+1": -1.45, "0": 1.05}, "formation_energy_with_fermi_level_in_mid_gap_eV": 0.48, "growth_for_these_energies": {"favours_the_defect": "most", "chemical_potentials_from_elements_at_0_K_eV": {"O": -2.88}, "in_equilibrium_with": ["solid SrO from the Materials Project", "solid Ba₃Sb₂O₆ from the Materials Project"]}, "opposite_growth": {"chemical_potentials_from_elements_at_0_K_eV": {"O": -1.1}, "in_equilibrium_with": ["O₂ gas at 1000 K and 1 bar"], "adds_to_formation_energy_eV": 1.78}, "capture_of_a_carrier": {"charge_before": 1, "captures": "electron", "zero_phonon_line_eV": 2.63, "relaxation_energy_eV": 1.53, "mean_phonon_energy_meV": 44, "huang_rhys_factor": 34.7, "classical_barrier_to_nonradiative_capture_eV": 0.2, "emission_peak_if_radiative_eV": 1.1, "emission_width_at_300_K_eV": 0.73}}, "ground_state": {"method": "r²SCAN", "program": "our DFT code", "energy_above_hull_meV_per_atom": 0, "magnetic_order": "none"}, "notes_on_the_results": {"notes": ["Charges from +2 to 0 were calculated, in a supercell of 90 atoms whose images lie 10.6 Å apart. There, at one mean-value k-point, away from Γ, VASP relaxed nine defect structures with PBEsol, and then, with r²SCAN, the best at each charge that the defect held. A relaxation stops, often at its first step in the second functional, once it is predicted to gain under 4 meV more in the first or 8 meV in the second, and that gain is counted. One that runs out of steps may have up to 50 meV left. The size correction (after Kumagai and Oba) uses a static permittivity of 16 to 28 by axis. Of three sites it is on the one that is lowest at a charge of +2, by 0.64 and 0.68 eV in PBEsol. Its other charges were started only there, and on another site its levels may differ. Of the nine sites that O has, only three were calculated.", "Aligned by the mean electrostatic potential, HSE06's valence-band top lies 0.80 eV below r²SCAN's, and its conduction-band bottom 0.24 eV above r²SCAN's, whose gap is 4.09 eV with the supercell's settings. These values leave out spin–orbit coupling, which hardly changes the ground state's gap. Unless it is said below, a deep level stays put while those edges move, so its depth changes by that edge's shift.", "The level (+2/0) takes more than one electron at once (negative U), and there the charge +1 lies 0.35 eV higher.", "At a charge of +2, one O atom nearby moves 1.7 Å, to lie between two empty sites, and then has 2 Sb at 1.98 to 2.04 Å and 1 Ba at 2.75 Å. At a charge of 0, its 2 nearest Sb (at first 2.05 to 2.11 Å away) move by up to 0.2 Å outwards and 0.1 Å inwards.", "At a charge of +1 the defect can capture an electron from the conduction-band bottom, which frees 2.63 eV. The atoms then move, by 6.9 amu^½ Å in mass-weighted distance, and give 1.53 eV to phonons, so the emission peaks at 1.10 eV. Of that relaxation, 0.37 eV is the correction for the cell's size, mostly for the ions' polarisation beyond it. The motion and its forces are only those within the cell. By the forces that set off that motion, the phonons' mean energy is 44 meV, and so the Huang–Rhys factor is 35. That makes the band 0.61 eV wide at half its height in the cold, and 0.73 eV at 300 K. The two states' parabolas cross 0.20 eV up, which is the classical barrier to capture without light. Any error in HSE06's gap passes into these energies. This capture is at the level (+1/0), 2.49 eV above the valence-band top and 2.63 eV below the conduction-band bottom. That isn't among the levels above, since the state at a charge of +1 misses being stable by 0.35 eV where it comes nearest. In that state, with one unpaired electron and 90% of the atoms' spin on one Sb and four O, its 2 nearest Sb (at first 2.05 to 2.11 Å away) move about 0.05 Å outwards. Stiff modes rule the phonons' mean energy, so the Huang–Rhys factor is a lower bound. The electron is taken from its band's edge, though by this method it first traps itself in this crystal, by 0.75 eV, which would lower the zero-phonon line by as much. In our tests in GaN, this method's emission peaks were 0.15 to 0.9 eV too low.", "No run was made at a negative charge, since the search stops where PBEsol shows no level of the defect's own for more electrons, so such a state isn't ruled out.", "O₂ is taken as no richer than at 1000 K and 1 bar, and all else is at 0 K. With the Fermi level less than 2.32 eV above the valence-band top its energy is below zero, so it would form until it had pushed the Fermi level back.", "Only the nearest neighbours are listed, so longer bonds may be left out. HSE06 often makes so wide a gap too narrow, by a few tenths of an eV or, in the widest, by over 2 eV, so levels may lie further from one edge or both than is given, and one just inside the true gap may be missed. The edges' error also passes into the formation energies of charged states, and of those with a shallow or localised carrier."]}, "run_times": {"this_property": ["Our DFT code, r²SCAN single point (30 atoms, 24 k-points): 8 s on 16 vCPUs (Intel Xeon).", "Our DFT code, HSE06 single point with band energies (30 atoms, 12 k-points, bands at 4 k-points): 5.0 min on 16 vCPUs (Intel Xeon).", "Our DFT code, r²SCAN single point with band energies (30 atoms, 50 k-points, bands at 4 k-points): 22 s on 16 vCPUs (Intel Xeon).", "Our DFT code, r²SCAN DFPT Γ-point phonons, permittivity and Born charges with their ground state (30 atoms, 24 k-points, further k-points of its own for the field's response): 2.7 min on 16 vCPUs (AMD EPYC).", "pydefect, finite-size charge corrections, 9 runs: 2 to 4 s each on 4 vCPUs, summing to 24 s.", "Its runs, timed or not, include those on the perfect crystal, and any on an element, but not those behind its hull of competing phases."]}}